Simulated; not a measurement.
{"formula": "Sm4Mg7Ge6", "space_group": "C2/m", "property": "orbital make-up of the electronic states", "method": {"name": "r²SCAN, with Löwdin's projections of the states", "program": "our DFT code", "known_error": "In our tests on 61 crystals, our DFT code and VASP agreed within 0.05 eV on a centre and 1 point on a share nine times in ten, but another choice of orbitals often changes a share by 10 to 60% of itself, and typically moves a centre by 0.1 eV, or by 0.3 for an early metal's d and 0.7 for a metal's p."}, "notes": ["Our DFT code projects the states on free atoms' orbitals, made orthogonal by Löwdin's method, and our own script averages over energy, so counts and shares are approximate.", "A shell's centre is the mean energy of the middle 80% of its filled states, over all its element's atoms, and its marks are the means around their 10% and 90% points. Its count includes its share of the bonds, so a formally empty shell has one too.", "Energies are from the Fermi level, and states are counted down to −17 eV. A shell may have gaps between its marks, so its centre is a mean and needn't be a level. Weight in a distant band can pull a mark far out, and the centre too.", "Densities of states are of both spins, and are converged to about 5%, except beside narrow peaks and in dips. Those at the Fermi level are averaged over about 0.1 eV, so beside a steep edge they take in its tail.", "The rest of the states lies in shells that aren't named, such as most elements' outer s, or in no orbital, as between the atoms. Most metals' empty p shells aren't projected on, so their neighbours' counts and shares take in part of that weight.", "The d shell of Sm is wide enough to take in part of the neighbours' states, so its weight in the filled states and at the Fermi level can be too high.", "The remaining notes are on the crystal's structure and ground state.", "Sm is calculated as trivalent, with its 4f electrons held in the core, so their moment and levels are left out. Its PAW file is pslibrary's, regenerated with an added f projector that was set by agreement with VASP."], "structure": {"cell": {"a": 16.519, "b": 4.383, "c": 12.414, "beta": 122.29}, "sites": [["Sm", "4i", 0.1305, 0, 0.3399], ["Sm", "4i", 0.233, 0, 0.1133], ["Mg", "2a", 0, 0, 0], ["Mg", "4i", 0.1895, 0, 0.6534], ["Mg", "4i", 0.4373, 0, 0.1023], ["Mg", "4i", 0.4596, 0, 0.3604], ["Ge", "4i", 0.1098, 0, 0.8134], ["Ge", "4i", 0.3511, 0, 0.4775], ["Ge", "4i", 0.3786, 0, 0.8464]], "relaxed_in": "r²SCAN", "starting_structure": "a calculated one from the Materials Project"}, "values": {"filled_shells": {"Sm 5d": {"electrons_per_atom": 2.3, "centre_eV": -2.38, "lower_mark_eV": -6.9, "upper_mark_eV": -0.4}, "Ge 4s": {"electrons_per_atom": 1.5, "centre_eV": -8.86, "lower_mark_eV": -9.6, "upper_mark_eV": -6.2}, "Ge 4p": {"electrons_per_atom": 3.8, "centre_eV": -2.55, "lower_mark_eV": -4.5, "upper_mark_eV": -1.2}}, "states_at_the_fermi_level_per_eV_per_atom": 0.41, "mean_states_per_eV_per_atom_in_ranges_from_the_fermi_level": {"−1.5 to 0 eV": 0.27, "−0.3 to 0 eV": 0.29, "0 to 0.3 eV": 0.35, "0 to 1.5 eV": 0.4}, "shares_at_the_fermi_level_percent": {"Sm 5d": 63, "Ge 4p": 17, "Ge 4s": 1, "the rest": 18}, "states_at_the_fermi_level_per_eV_per_atom_of_its_element": {"Sm 5d": 1.09, "Ge 4s": 0.017, "Ge 4p": 0.2}}, "ground_state": {"method": "r²SCAN", "program": "our DFT code", "energy_above_hull_meV_per_atom": 2, "magnetic_order_without_4f_moments": "none"}, "notes_on_the_results": {"notes": ["Within 1.5 eV of the Fermi level the density of states, per eV and atom and averaged over about 0.1 eV, is highest (0.63) at the lower end of that range. Within 1.5 eV of the Fermi level it is lowest (0.14) at −0.70 eV."]}, "run_times": {"this_property": ["Our DFT code, r²SCAN single point with density of states (17 atoms, 9×9×9 k-mesh, 16×16×16 k-mesh for the density of states): 5.5 min on 16 vCPUs (AMD EPYC)."]}}